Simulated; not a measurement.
{"formula": "Er2Ge2O7", "space_group": "P4_12_12", "property": "point defect", "of": {"defect": "Mg on Er's site"}, "method": {"name": "HSE06 supercell at one k-point, with the atoms held where r²SCAN left them after a search in PBEsol, and corrected for its size", "program": "VASP 6.6.1, with our DFT code for the band gap and the permittivities, and pydefect 0.10.1 for the correction", "known_error": "Only two deep acceptors' levels were checked, which were 0.06 and 0.13 eV deeper than measured; it binds localised holes less deeply than our study in r²SCAN, by up to 2 eV in the widest gaps."}, "notes": ["Charges from +3 to −1 were calculated, in a supercell of 88 atoms whose images lie 9.6 Å apart. There, at one mean-value k-point, away from Γ, VASP relaxed 15 defect structures with PBEsol, and then, with r²SCAN, the best at each charge that the defect held. A relaxation stops, often at its first step in the second functional, once it is predicted to gain under 4 meV more in the first or 8 meV in the second, and that gain is counted. One that runs out of steps may have up to 50 meV left. The size correction (after Kumagai and Oba) uses a static permittivity of 10.1 to 11.7 by axis.", "This Mg has no valence electron left to give once the defect's charge is −1, so at +1 the further holes are on the host's atoms. Only the nearest neighbours are listed, so longer bonds may be left out.", "The remaining notes are on the crystal's structure and ground state.", "A real form can lie above another if it is made at high pressure or temperature. DFT can also misrank two forms, as r²SCAN puts rutile above anatase, and hcp Co above bcc.", "Er is calculated as trivalent, with its 4f electrons held in the core, so their moment and levels are left out. Its PAW file is pslibrary's, regenerated with an added f projector that was set by agreement with VASP.", "The gap in r²SCAN is usually too narrow, but the 4f levels that are left out, above all Pr's and Tb's, can really lie inside a wide gap, and make the real one narrower still."], "caution": "Some of these results are doubtful; see the notes after them.", "values": {"host_band_gap_eV": 5.77, "stable_charges": [1, -1], "transition_levels": [{"charges": "+1/-1", "above_valence_band_eV": 1.22, "below_conduction_band_eV": 4.55}]}, "structure": {"cell": {"a": 6.754, "c": 12.304}, "sites": [["Er", "8b", 0.1265, 0.3546, 0.1145], ["Ge", "8b", 0.1005, 0.151, 0.6315], ["O", "4a", 0.8041, 0.8041, 0], ["O", "8b", 0.0342, 0.0778, 0.872], ["O", "8b", 0.0645, 0.6623, 0.179], ["O", "8b", 0.1432, 0.3192, 0.2942]], "relaxed_in": "r²SCAN", "starting_structure": "a measured one from the Crystallography Open Database"}, "ground_state": {"method": "r²SCAN", "program": "our DFT code", "energy_above_hull_meV_per_atom": 16, "magnetic_order_without_4f_moments": "none"}, "notes_on_the_results": {"notes": ["VASP then ran HSE06 on three of the defect's structures and on the perfect cell, with the atoms held. Those are the states that were stable in r²SCAN or might become so, and the hybrid hasn't tested any other charge. The valence-band top is the perfect cell's highest level, moved by r²SCAN's step from its k-point to the true top, and the gap of 5.8 eV is HSE06's by our DFT code. The 4f electrons of Er are held in the core, so any band edge, level or trapping that they would bring is left out.", "As the Fermi level rises through the gap, the defect's charge goes from +1 to −1. (+1/−1) lies 1.22 eV above the valence-band top and 4.55 eV below the conduction-band bottom. It takes more than one electron at once (negative U), and there the charge 0 lies 0.11 eV higher.", "Counting from the valence-band top, the study from r²SCAN's energies, in the same gap, has (+1/0) unsettled at 0.57 eV; (0/−1) at 1.66 eV. That study's energy at a charge of 0 isn't plain r²SCAN's, whose self-interaction tends to spread a carrier. The trapped hole's energy is taken from its orbital, as calculated in the same structure without that carrier.", "At a charge of −1, it has 6 O at 2.08 to 2.39 Å, where Er had 7 O at 2.20 to 2.52 Å (of which 1 O is now 3.05 Å away). At a charge of +1, it has 6 O at 2.02 to 2.39 Å, where Er had 7 O at 2.20 to 2.52 Å (of which 1 O is now 3.03 Å away), and lies 0.4 Å off the site, and one O atom has moved 1.0 Å off its site, and two O have formed a bond of 1.51 Å.", "At a charge of +1, HSE06 leaves a force of 1.2 eV/Å, net of any in the perfect cell, on an atom, so that state might gain up to some tenths of an eV by relaxing. With self-interaction taken out, the study in r²SCAN traps a hole 1.66 eV from the valence-band top, at a charge of 0. Methods can differ by half an eV or more on such a carrier, even on one structure.", "HSE06 often makes so wide a gap too narrow, by a few tenths of an eV or, in the widest, by over 2 eV, so levels may lie further from one edge or both than is given, and one just inside the true gap may be missed.", "The remaining notes are on the crystal's structure and ground state.", "The crystal lies 16 meV per atom above another structure of this formula, one built by analogy with a form of Ho₂Ge₂O₇, in space group Fd-3m."]}, "run_times": {"this_property": ["Our DFT code, r²SCAN single point (44 atoms, 16 k-points): 27 s on 4 vCPUs (Intel Xeon).", "Our DFT code, HSE06 single point (44 atoms, 8 k-points): 1.7 min on 16 vCPUs (Intel Xeon).", "Our DFT code, r²SCAN single point with band energies (44 atoms, 75 k-points, bands at 4 k-points): 20 s on 16 vCPUs (Intel Xeon).", "Our DFT code, r²SCAN DFPT Γ-point phonons, permittivity and Born charges with their ground state (44 atoms, 16 k-points, 72-point k-mesh for the field's response in a reduced basis): 38 min on 16 vCPUs (Intel Xeon).", "pydefect, finite-size charge corrections, 28 runs: 2 to 3 s each on 4 vCPUs (AMD EPYC), summing to 74 s.", "Its runs, timed or not, include those on the perfect crystal, and the semilocal search for the defect's structures."]}}